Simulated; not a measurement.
{"formula": "La2RuZn", "space_group": "Amm2", "property": "Bader charges", "method": {"name": "r²SCAN, with Bader's analysis of the density", "program": "our DFT code", "known_error": "In our tests on over 100 crystals, our DFT code's and VASP's mean charges of an element differed by 0.01 e in the median, and by about 0.3 e at most, in perchlorates, where our DFT code's match a calculation with all the electrons."}, "notes": ["Sites are numbered by element in the order of the structure's list, and are given only where an element's atoms differ by 0.05 e or more.", "A Bader charge is not an oxidation state: in a salt it's usually smaller, and in an alloy it also counts how the atoms share the space.", "Our own script averages the atoms' charges, and gives any maximum of the density on a bond between two like atoms of a non-metal or metalloid to those atoms.", "Electrons between the atoms, as in an electride, count as an atom's unless the density has a maximum there."], "caution": "The crystal's structure or ground state is in some doubt; see the notes after the results.", "values": {"mean_charges_e": {"La": 1.15, "Ru": -1.5, "Zn": -0.81}, "charges_of_unlike_sites_e": {"La1": 1.1, "La2": 1.2}, "mean_basin_volumes_Å3": {"La": 25.9, "Ru": 28.8, "Zn": 22.8}}, "structure": {"cell": {"a": 4.663, "b": 4.052, "c": 10.938}, "sites": [["La", "2a", 0, 0, 0], ["La", "2b", 0.5, 0, 0.2689], ["Ru", "2a", 0, 0, 0.6756], ["Zn", "2b", 0.5, 0, 0.5628]], "relaxed_in": "r²SCAN", "starting_structure": "a calculated one from the Alexandria database"}, "ground_state": {"method": "r²SCAN", "program": "our DFT code", "energy_above_hull_meV_per_atom": 122, "magnetic_order": "none"}, "notes_on_the_results": {"notes": ["The remaining notes are on the crystal's structure and ground state.", "Started from a learned potential's guess instead, DFT relaxes the crystal into another form, with space group Amm2 and 25.25 Å³ per atom, which is 31 meV per atom lower.", "Another structure of this formula, one from OQMD in space group P2_1/m, lies 54 meV per atom below the crystal."]}, "run_times": {"this_property": ["Our DFT code, r²SCAN single point with Bader charges (4 atoms, 2,112 k-points): 59 s on 4 vCPUs (Intel Xeon)."]}}